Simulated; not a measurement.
{"formula": "NaAlGeSe3", "space_group": "P2_1/m", "property": "spin–orbit splittings at the band edges", "method": {"name": "r²SCAN with spin–orbit coupling", "program": "dft", "known_error": "In our tests on 11 semiconductors with no atom heavier than tellurium, r²SCAN's split-off energies were typically 5% under the measured ones (in Carrier and Wei, arXiv:cond-mat/0403409), while its gaps are usually too narrow, and its spin splittings have had only one test against measurement (Sakano et al., arXiv:1205.3005)."}, "notes": ["The bands, and so the gap, were made self-consistent with spin–orbit coupling, with no atom moved.", "The crystal has an inversion, which with time reversal keeps every level twofold, so no band's spins are split.", "Coordinates of k are in the reciprocal axes of the conventional cell.", "The remaining notes are on the crystal's structure and ground state.", "The gap in r²SCAN+rVV10 is typically 20 to 30% too narrow, by our tests."], "values": {"r²SCAN_gap_without_the_coupling_eV": 1.33, "r²SCAN_gap_with_the_coupling_eV": 1.32, "valence_top_at": "near k = (0.01, 0.09, 0.21)", "conduction_bottom_at": "near k = (0.33, 0, −0.54)", "valence_spin_splitting_meV": 0, "valence_spin_splitting_coefficient_α_eV_Å": 0, "conduction_spin_splitting_meV": 0, "conduction_spin_splitting_coefficient_α_eV_Å": 0}, "structure": {"cell": {"a": 6.931, "b": 3.749, "c": 10.81, "beta": 101.77}, "sites": [["Na", "2e", 0.0431, 0.25, 0.1624], ["Al", "2e", 0.5448, 0.25, 0.1497], ["Ge", "2e", 0.381, 0.25, 0.5579], ["Se", "2e", 0.2773, 0.25, 0.9472], ["Se", "2e", 0.6377, 0.25, 0.7567], ["Se", "2e", 0.8045, 0.25, 0.3585]], "relaxed_in": "r²SCAN+rVV10", "starting_structure": "a calculated one from the Open Quantum Materials Database"}, "ground_state": {"method": "r²SCAN+rVV10", "program": "dft", "energy_above_hull_meV_per_atom": 36, "magnetic_order": "none"}, "notes_on_the_results": {"notes": ["Without the coupling, neither edge is a threefold level that lies clear of the other bands, so no split-off energy is given."]}, "run_times": {"this_property": ["r²SCAN single point, 2 runs (12 atoms): 12 s (36 k-points) and 30 s (150 k-points) on 4 vCPUs (Intel Xeon).", "r²SCAN single point with band energies (12 atoms, 36 k-points, bands at 85 k-points): 12 s on 16 vCPUs (Intel Xeon).", "r²SCAN single point with band energies, 3 runs (12 atoms, 36 k-points): from 16 s (bands at 10 k-points) to 28 s (bands at 48 k-points) on 4 vCPUs (Intel Xeon), summing to 68 s.", "r²SCAN+SOC single point with band energies (12 atoms, 36 k-points, with a search for the band edges over many further k-points): 26 s on 16 vCPUs (Intel Xeon).", "Together these used 17 vCPU-minutes."]}}